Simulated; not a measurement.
{"material": "amorphous Sn₄₀Ga₃₃Zn₂₇ oxide", "family": "amorphous oxide semiconductors", "design": {"base": "Sn", "second": "Zn", "second_percent": 27, "third": "Ga", "third_percent": 33, "fourth": null, "fourth_percent": 0}, "nominal_atomic_percent": {"Ga": 12.87, "O": 61.01, "Sn": 15.59, "Zn": 10.53}, "method": "The learned potential PET-MAD-S 1.6 cooled 6 melts of about 100 atoms (starting temperature 3400 to 3700 K) at 74 to 82 K/ps, with its pressure corrected to DFT's, to 45% of their starting temperature, and then to 300 K in a few ps. r²SCAN+rVV10 then relaxed each glass's atoms and volume at 0 K. Springs kept the hot anions from pairing. So fast a quench leaves more disorder than a real glass has, and the composition may really crystallise or unmix. VASP then calculated the cells in r²SCAN+rVV10 at one k-point, without spin. A cell counts as relaxed if no force is over 0.15 eV/Å. A learned potential proposes how the ions follow a strain or a field, and directions in which it slides are pinned. That can leave one cell's modulus a fifth too high. The moduli are Voigt's averages, an upper bound. Neighbours are counted within 1.32 times the cation's usual distance to its three nearest anions, and their means are over the cations. The mean bond length averages each kind of bond's median. The formation energy is from the elements' crystals and molecules, whose runs had their own cutoff and k-meshes, with no correction. The electrons' responses are plain r²SCAN's. ε∞ is from our DFT code, by perturbation theory on a 3×3×3 mesh, with the cells as VASP had relaxed them. The ions' part of κ is VASP's, with Born charges from a finite field at one k-point. The spectrum is VASP's, of independent electrons on a 3×3×3 mesh, with the empty bands raised by HSE06's shift. Tauc's line is fitted where α is 30,000 to 200,000 per cm, and no gap is given where it ends well below the cells' lowest transitions. The index is at 633 nm, from our DFT code's ε∞, with that spectrum's dispersion.", "check_against_measurements": {"summary": "Against measurements on dense films and bulk glasses of oxides and oxynitrides, this method's mean error, and its root-mean-square error in a change, were: density 1% low and 5% (45 cases); Young's modulus 18% low and 21% (29 cases); index 1% high and 3% (34 cases); dielectric constant κ 3% low and 37% (76 cases); Tauc gap 13% low and 23% (31 cases, and 1 with no value). Over amorphous materials of all sorts, they were 1% high and 2% for 50 bond lengths, and 1% high and 13% for 53 coordination numbers. No formation energy or thermal conductivity was compared. Those cases had ε∞ from VASP's finite field at one k-point, so the index and κ with our DFT code's ε∞ haven't been compared with measurements.", "properties": {"density": {"bar": "met", "least_change_taken_as_resolved": "12%"}, "Young's modulus": {"bar": "missed, with an error in a change of 21% (23% among films), against a bar of 11% and 64% for predicting no change", "least_change_taken_as_resolved": "26%"}, "refractive index": {"bar": "missed, with an error in a change of 4.1% among films, against a bar of 3.5% and 19% for predicting no change", "least_change_taken_as_resolved": "7%"}, "dielectric constant κ": {"bar": "missed, with an error in a change of 37% (45% among films), against a bar of 15% and 90% for predicting no change", "least_change_taken_as_resolved": "57%"}, "mean bond length": {"bar": "missed, with an error in a change of 2.7% among films, against a bar of 2% and 22% for predicting no change", "least_change_taken_as_resolved": "4%"}, "mean coordination number": {"bar": "missed, with an error in a change of 13% (15% among films), against a bar of 10% and 69% for predicting no change", "least_change_taken_as_resolved": "17%"}}}, "density_g_per_cm3": {"mean": 5.872, "standard_error": 0.056, "cells": 6}, "youngs_modulus_gpa": {"mean": 115.352, "standard_error": 4.596, "cells": 6}, "refractive_index": {"mean": 2.049, "standard_error": 0.013, "cells": 4}, "static_dielectric_constant": {"mean": 12.888, "standard_error": 0.224, "cells": 4}, "mean_coordination": {"mean": 5.0, "standard_error": 0.032, "cells": 6}, "mean_bond_length_angstrom": {"mean": 1.995, "standard_error": 0.003, "cells": 6}, "formation_energy_ev_per_atom": {"mean": -1.786, "standard_error": 0.008, "cells": 6}, "reuss_lower_bound_on_youngs_modulus_gpa": 110.074, "neighbours": {"Ga": {"O": {"number": 4.603, "median_distance_angstrom": 1.895}}, "O": {"Ga": {"number": 0.976, "median_distance_angstrom": 1.895}, "Sn": {"number": 1.465, "median_distance_angstrom": 2.063}, "Zn": {"number": 0.753, "median_distance_angstrom": 1.992}}, "Sn": {"O": {"number": 5.734, "median_distance_angstrom": 2.063}}, "Zn": {"O": {"number": 4.397, "median_distance_angstrom": 1.992}}}, "notes_on_the_results": {"remarks": ["HSE06's highest filled and lowest empty levels at Γ, which may be a defect's, lie 2.64, 2.57, 2.45, 2.59 eV apart in the cells. It puts the six levels on each side of the gap 1.18 eV further apart, on average, than r²SCAN does.", "No Tauc gap is given, since the fitted line ends below the cells' lowest transitions.", "The cells' own indices are 2.081, 2.051, 2.019, 2.043, and those cells' mean density is 5.868 g/cm³."]}, "run_times": ["r²SCAN response to a field in our DFT code, 4 runs (100 to 103 atoms): 27 to 31 s each on one H100."]}